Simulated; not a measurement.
{"formula": "CsAtF", "space_group": "I4/mmm", "property": "relaxed structure and formation energy", "method": {"name": "r²SCAN+rVV10", "program": "our DFT code", "known_error": "On compounds with a large volume per atom in our tests, it missed measured formation enthalpies by 0.06 eV per atom and volumes by 1.7% on average."}, "notes": ["A learned potential took the relaxation's first steps, and DFT finished it. No distortion of lower symmetry was looked for, except any that an order of spins or orbitals brings, so the crystal may be unstable against one.", "The values with spin–orbit coupling rest on a further run, with no atom moved. All the others leave it out. In our tests on six compounds, our DFT code and VASP differed by 0.01 eV per atom on average in the coupling's effect on the formation energy.", "The hull is built from a list of measured and predicted phases of these elements, in the same method. Most of those were relaxed by a learned potential and then loosely by DFT, which in a few left the potential's cell as it was.", "The formation energy is relative to bcc Cs, solid At₂ (a calculated form, as the solid has never been made) and F₂ molecules.", "Our list of phases has no other structure of this formula, so none was compared.", "Nearly all the compounds of At from which the hull is built are copies of like elements' compounds, so a missing competing phase is likelier than usual.", "Spin–orbit coupling, left out unless a result names it, is strong in At. In our r²SCAN tests it raised four astatides' formation energies by 0.2 eV per At atom, lowered KAtF₄'s by as much, and narrowed the astatides' gaps by up to 0.9 eV.", "Astatine has no stable isotope, so this crystal is radioactive.", "The gap in r²SCAN+rVV10 is typically 20 to 30% too narrow, by our tests.", "With spin–orbit coupling a gap in r²SCAN+rVV10 is usually too narrow, so it needn't be nearer the real one than the gap without."], "values": {"formation_energy_eV_per_atom": -1.937, "energy_above_hull_meV_per_atom": 12, "band_gap_eV": 1.54, "gap_is_direct": false, "least_direct_gap_eV": 1.73, "density_g_per_cm3": 5.8, "volume_Å3_per_atom": 34.57, "magnetic_order": "none", "formation_energy_with_spin_orbit_eV_per_atom": -1.913, "band_gap_with_spin_orbit_eV": 1.06, "least_direct_gap_with_spin_orbit_eV": 1.06, "dimensions_of_bonding": 3, "is_polar": false, "nearest_neighbours_Å": {"At–F": 2.66, "Cs–F": 2.89}, "neighbours": {"Cs": "5 F (1 at 2.89 and 4 at 3.09 Å) and 4 At at 3.94 Å", "At": "1 F at 2.66 Å, 1 At at 2.92 Å (F–At–At 180°) and 4 Cs at 3.94 Å", "F": "1 At at 2.66 Å and 5 Cs (1 at 2.89 and 4 at 3.09 Å)"}, "lowest_mixture_of_other_formulas": [{"formula": "CsF", "space_group": "Fm-3m", "share_of_atoms": 0.476, "formation_energy_eV_per_atom": -2.919, "structure_is_from": "the Materials Project"}, {"formula": "CsAt4", "space_group": "P2_1/c", "share_of_atoms": 0.397, "formation_energy_eV_per_atom": -0.68, "structure_is_by_analogy": true}, {"formula": "CsAtF6", "space_group": "R-3", "share_of_atoms": 0.127, "formation_energy_eV_per_atom": -2.281, "structure_is_by_analogy": true}], "energy_above_that_mixture_meV_per_atom": 12}, "structure": {"cell": {"a": 4.357, "c": 21.853}, "sites": [["Cs", "4e", 0, 0, 0.1795], ["At", "4e", 0, 0, 0.4332], ["F", "4e", 0, 0, 0.3116]], "relaxed_in": "r²SCAN+rVV10", "before_relaxation": {"source": "a guess, made by putting other elements into another crystal's structure, with its cell estimated from like compounds, by learned potentials and a fit to DFT's volumes", "space_group": "I4/mmm", "cell": {"a": 4.376, "c": 22.094}, "sites": [["Cs", "4e", 0, 0, 0.1809], ["At", "4e", 0, 0, 0.4335], ["F", "4e", 0, 0, 0.3123]]}}, "notes_on_the_results": {"notes": ["The relaxed crystal is itself among the listed phases, one built by analogy with a form of CsBrF.", "No moments survive from a start with parallel spins.", "The band gap is indirect, from the zone-boundary point k = (0.5, 0, 0.5) to the zone-boundary point k = (0, 0, 1). The least direct gap lies at the zone-boundary point k = (0, 0, 1). Here k is in the reciprocal axes of the conventional cell."]}, "run_times": {"relaxation_and_ground_state": ["The learned potential PET-MAD, first guess at the structure, which DFT may not use (6 atoms): 11 s on 4 vCPUs (AMD EPYC).", "Our DFT code, r²SCAN+rVV10 single point, 3 runs (6 atoms): from 7 s (49 k-points) to 17 s (49 k-points, spin-polarised) on 4 vCPUs, summing to 37 s.", "Our DFT code, r²SCAN+rVV10 relaxation (6 atoms, 49 k-points, 16 steps): 1.9 min on 4 vCPUs (Intel Xeon).", "Our DFT code, r²SCAN+rVV10 single point with band energies, 2 runs (6 atoms, 64 k-points): 7 s (bands at 16 k-points) and 12 s (bands at 48 k-points) on 4 vCPUs.", "Our DFT code, r²SCAN+rVV10+SOC single point with band energies (6 atoms, 49 k-points, bands at 9 k-points): 32 s on 4 vCPUs (AMD EPYC).", "Our DFT code, r²SCAN+rVV10+SOC single point with band energies (6 atoms, 49 k-points, with a search for the band edges over many further k-points): 27 s on 16 vCPUs (AMD EPYC).", "Together these used 22 vCPU-minutes."]}}